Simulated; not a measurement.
{"formula": "Rb2Sc2USe6", "space_group": "C2/m", "property": "effective masses", "method": {"name": "r²SCAN+rVV10 without spin–orbit coupling or phonons, as the bare bands' conductivity masses, averaged over each edge's carriers at 300 K", "program": "The DFT code and BoltzTraP2 26.3.1"}, "notes": ["A carrier's mass is the harmonic mean over directions.", "The distance to the next band is the least at one k-point, among the states within 0.1 eV of the edge.", "The masses are averaged over magnetic domains.", "The moments are held in their order, which a real crystal may have lost at 300 K. Another order, even of nearly the same energy, can halve or double a heavy mass.", "Values are capped at 50 mₑ. A heavier mass is only rough, and the interpolation's noise can make it far too light.", "In reality an actinide's 5f bands are much changed by spin–orbit coupling and by correlation, which are left out, so the figures for any edge that is made of them are only a rough guide.", "The remaining notes are on the crystal's structure and ground state.", "A partly filled 5f shell has several states in r²SCAN, and a calculation can end in one that is up to 0.1 eV per atom above the lowest, with another gap and another ranking of the magnetic orders.", "The ground state's moments on uranium are the spins alone, without the orbital moments that spin–orbit coupling brings. The real moments on uranium, and their order, may be quite different, or they may vanish.", "r²SCAN puts the filled 5f levels of uranium too high and the empty ones too low, so the real gap may be much wider than r²SCAN's.", "r²SCAN+rVV10 can choose the wrong magnetic order, or give one to a crystal that really has none."], "caution": "Some of these results are doubtful; see the notes after them.", "values": {"electron_mass_mₑ": 14, "electron_masses_by_direction_mₑ": {"along a": 6.7, "along b": 17, "normal to the ab plane": "over 50"}, "electron_density_of_states_mass_mₑ": 10, "effective_density_of_conduction_states_at_300_K_per_cm3": 8.2e+20, "distance_to_the_next_conduction_band_of_its_spin_eV": 0.13, "hole_mass_mₑ": 6.0, "hole_masses_by_direction_mₑ": {"along a": 3.5, "along b": 5.0, "normal to the ab plane": "over 50"}, "hole_density_of_states_mass_mₑ": 5.1, "effective_density_of_valence_states_at_300_K_per_cm3": 2.9e+20, "distance_to_the_next_valence_band_of_its_spin_eV": 0.0}, "structure": {"cell": {"a": 6.948, "b": 12.003, "c": 8.346, "beta": 105.7}, "sites": [["Rb", "4g", 0, 0.1652, 0], ["Sc", "4h", 0, 0.3342, 0.5], ["U", "2c", 0, 0, 0.5], ["Se", "4i", 0.2851, 0, 0.3105], ["Se", "8j", 0.2344, 0.1713, 0.6883]], "relaxed_in": "r²SCAN+rVV10", "starting_structure": "a calculated one from the Alexandria database"}, "ground_state": {"method": "r²SCAN+rVV10", "program": "dft", "energy_above_hull_meV_per_atom": 0, "magnetic_order": "antiferromagnetic", "kind_of_order_is_decided_in_this_method": false}, "notes_on_the_results": {"notes": ["Those differ slightly, which adds to the error of any difference between the runs, and can by itself fail a check.", "Electrons: 6.74 mₑ along a, 17.1 along b and 520 normal to the ab plane, with a harmonic mean of 14.4. Their density-of-states mass, with all bands and valleys, is 10.3 mₑ. At the edge's own wavevector, the next band of its spin lies 0.25 eV higher. Among the states within 0.1 eV of the edge, that vertical distance falls to about 0.13 eV.", "Holes: 3.47 mₑ along a, 5.02 along b and 120 normal to the ab plane, with a harmonic mean of 6.05. Their density-of-states mass, with all bands and valleys, is 5.11 mₑ. At the edge's own wavevector, the next band of its spin lies 0.08 eV lower. Among the states within 0.1 eV of the edge, that vertical distance falls to zero.", "The gap of these bands, 0.85 eV, is well under HSE06's, 2.36, so their edges may be other states than the real ones, or have other shapes.", "The magnetic cell is twice as large as the crystal's primitive cell. That folds the bands, so the next band can be the same one, brought from another wavevector.", "The remaining notes are on the crystal's structure and ground state.", "The magnetic order is undecided, since the orders that were compared may have ended in different structures or states."], "on_the_method": {"known_error": "We have no test on magnets or on bands as narrow as its electrons' and holes', whose masses depend strongly on the functional, and whose real carriers often hop as small polarons."}}, "run_times": {"this_property": ["r²SCAN+rVV10 single point with band energies, 2 runs (22 atoms, 64 k-points, bands at 46 k-points, spin-polarised): 2.5 to 2.8 min each on 16 vCPUs.", "r²SCAN+rVV10 single point with band energies, 6 runs (22 atoms, 64 k-points, spin-polarised): from 7.6 min (bands at 34 k-points) to 18 min (bands at 320 k-points) on 16 vCPUs, summing to 73 min.", "BoltzTraP2, band interpolation and Boltzmann transport (22 atoms, 14 bands, 337 irreducible k-points): 8 s on 4 vCPUs (Intel Xeon).", "Together these used 21 vCPU-hours."]}}